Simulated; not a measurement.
{"formula": "Ag3SbS4", "space_group": "I-42m", "property": "surface energy and band edges", "of": {"face": "(1 0 1)", "termination": "half a plane of Ag, with S at 0.75 Å beneath it as cut"}, "method": {"name": "r²SCAN on a slab", "program": "dft"}, "notes": ["The cut leaves half of one plane on each side, and a face that ends in a whole plane can have very different values.", "The cut breaks 10.7 Ag–S (2.54 to 2.58 Å) bonds per nm², for the two new faces together.", "The slab is bare and stoichiometric. A learned potential (PET-OMat) chose its cut and starting positions, from which r²SCAN relaxed it.", "The values leave out spin–orbit coupling.", "The remaining notes are on the crystal's structure and ground state.", "r²SCAN puts Cu's and Ag's filled d levels too high, so such a compound's gap is typically 0.6 to 1.1 eV too narrow, and can close."], "caution": "Some of these results are doubtful; see the notes after them.", "structure": {"cell": {"a": 5.813, "c": 11.484}, "sites": [["Ag", "2a", 0, 0, 0], ["Ag", "4d", 0, 0.5, 0.25], ["Sb", "2b", 0, 0, 0.5], ["S", "8i", 0.2356, 0.2356, 0.3796]], "relaxed_in": "r²SCAN", "starting_structure": "a calculated one from the Open Quantum Materials Database", "slab": {"atoms": 48, "thickness_A": 15.6, "surface_cell": {"a": 5.81, "b": 12.87, "gamma": 90.0}}}, "values": {"surface_energy_J_per_m2": null, "ionisation_energy_eV": null, "electron_affinity_eV": null}, "ground_state": {"method": "r²SCAN", "program": "dft", "energy_above_hull_meV_per_atom": 14, "magnetic_order": "none"}, "notes_on_the_results": {"notes": ["More than 3.5 Å below the face, neighbouring atoms move 0.5 Å against each other as the slab relaxes, so it may no longer be a piece of this crystal. So its figures are unreliable, and none is given as a value."], "on_the_method": {"known_error": "None applies, since it gives no value."}}, "run_times": {"this_property": ["The learned potential PET-OMat, first guess at the structure, which DFT may not use (8 atoms): 8 s on 4 vCPUs (Intel Xeon).", "The learned potential PET-OMat, screening and relaxations of candidate slabs, 3 runs (at most 128 atoms): from 62 s (1 face) to 5.5 min (13 faces) on 16 vCPUs, summing to 7.6 min.", "r²SCAN relaxation in a fixed cell, 5 runs (cell with vacuum): from 33 s (48 atoms, 8 k-points, 6 steps) to 96 s (48 atoms, 12 k-points, 8 steps) on 16 vCPUs, summing to 4.8 min.", "r²SCAN single point, 6 runs: from 11 s (24 atoms, 9 k-points, cell with vacuum) to 83 s (16 atoms, 88 k-points) on 4 vCPUs, summing to 5.1 min.", "r²SCAN single point, 8 runs: from 15 s (32 atoms, 16 k-points, cell with vacuum) to 7.2 min (96 atoms, 28 k-points, cell with vacuum) on 16 vCPUs, summing to 15 min.", "r²SCAN single point with band energies, 2 runs (cell with vacuum): 66 s (32 atoms, 25 k-points, bands at 28 k-points) and 2.5 min (48 atoms, 16 k-points, bands at 16 k-points) on 16 vCPUs (Intel Xeon).", "r²SCAN single point with band energies, 2 runs (8 atoms, bands at 1 k-point): 10 s (5×5×5 k-mesh) and 12 s (75 k-points) on 4 vCPUs (Intel Xeon).", "HSE06 single point with band energies (8 atoms, 75 k-points, bands at 4 k-points): 31 s on 16 vCPUs (Intel Xeon).", "HSE06 single point (24 atoms, 9 k-points, cell with vacuum): 70 s on 16 vCPUs (Intel Xeon).", "Together these used 9.0 vCPU-hours.", "These runs were for 4 cuts of its faces together."]}}